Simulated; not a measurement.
{"material": "WS₂ on HgI₂", "family": "stacked monolayers of unlike semiconductors", "design": {"first": "HgI2", "second": "WS2"}, "what": "The band offsets of one monolayer on another. The barrier for an electron is the second sheet's conduction edge less the first's, and for a hole the first's valence edge less the second's. Where a sheet's two faces are of different elements, the one named last faces the other sheet. A polar sheet's free structure may be given either way up. No sheet's stability was tested. Structures are Cartesian, in Å.", "method": "Each free sheet is relaxed in r²SCAN+rVV10 within its structure type, after a rough relaxation in PBEsol. Its band edges against the vacuum are HSE06's, with r²SCAN's shift by spin–orbit coupling. A slightly strained common cell, relaxed in r²SCAN+rVV10, adds the dipole that joining makes. It stands for a twisted or incommensurate stack, on which the spacing and binding depend. The sheets' mixing of states and screening of each other are left out, as are excitons, and an alloy is one ordered cell. All is in VASP, without spin polarisation.", "check_against_measurements": {"summary": "No barrier for electrons was scored against a measurement in this family. Five between dichalcogenides of Mo, W or Pt were missed by 0.07 eV on average (Baranowski 2017, Li 2021, Catanzaro 2023, Zhao 2024, Zhang 2025). The one that was found for another sheet, from MoS₂ into BN, is converted from two measurements for holes that disagree (Xing 2020, Huberich 2026), and the calculation is 1.3 eV under their mean. The barrier for holes failed its check, mostly through doubtful measurements that it missed by up to 2.8 eV, as from WSe₂ into SnS₂ (Zribi 2019). It was 0.4 to 0.5 eV too small into BN from three dichalcogenides (Ulstrup 2019, Sushko 2020, Magorrian 2022), and 0.4 too large from MoSe₂ into PbI₂ (Xiao 2020). From WS₂ into GaS it is 0.97 eV, against 0.58 for stoichiometric GaS and 0.92 for a sulphur-poor film (Lu 2021). The least change below is a guess from those misses. No binding energy was checked.", "properties": {"barrier for electrons": {"bar": "unchecked", "least_change_taken_as_resolved": "0.6 eV"}}, "failed": {"barrier for holes": "an error in a change of 1.12 eV, against a bar of 0.35 and 1.07 for predicting no change, mostly through three doubtful measurements among nine"}}, "caution": "Some of these results are doubtful; see the notes after them.", "first": {"name": "HgI2", "formula": "HgI2", "structure_type": "tetrahedra that share corners, as in red HgI₂", "edges_against_the_facing_vacuum_eV": {"r2SCAN": {"valence": -6.409, "conduction": -4.161}, "HSE06": {"valence": -6.797, "conduction": -3.962}, "HSE06_with_spin_orbit_shift": {"valence": -6.471, "conduction": -3.911}}, "edges_in_this_cell's_zone": ["0.04 Å⁻¹ from Γ", "0.04 Å⁻¹ from Γ"], "gap_eV": 2.56, "least_direct_gap_eV": 2.56, "vacuum_rise_from_far_to_facing_side_eV": -0.0, "before_relaxing": {"symbols": ["Hg", "I", "I"], "cell": [[4.357, 0.0, 0.0], [0.0, 4.357, 0.0], [0.0, 0.0, 17.43608]], "positions": [[0.0, 0.0, 8.71804], [2.1785, 0.0, 7.0], [0.0, 2.1785, 10.43608]]}, "relaxed": {"symbols": ["Hg", "I", "I"], "cell": [[4.359202, 0.0, 0.0], [0.0, 4.359202, 0.0], [0.0, 0.0, 17.593845]], "positions": [[0.0, 0.0, 8.796923], [2.179601, 0.0, 7.0], [0.0, 2.179601, 10.593845]]}}, "second": {"name": "WS2", "formula": "WS2", "structure_type": "trigonal prisms, like MoS₂", "edges_against_the_facing_vacuum_eV": {"r2SCAN": {"valence": -5.894, "conduction": -3.929}, "HSE06": {"valence": -6.093, "conduction": -3.777}, "HSE06_with_spin_orbit_shift": {"valence": -5.878, "conduction": -3.834}}, "edges_in_this_cell's_zone": ["K", "K"], "gap_eV": 2.044, "least_direct_gap_eV": 2.044, "vacuum_rise_from_far_to_facing_side_eV": -0.0, "before_relaxing": {"symbols": ["S", "W", "S"], "cell": [[3.1702, 0.0, 0.0], [-1.5851, 2.745474, 0.0], [0.0, 0.0, 17.166287]], "positions": [[0.0, 1.830316, 7.0], [0.0, 0.0, 8.583144], [0.0, 1.830316, 10.166287]]}, "relaxed": {"symbols": ["S", "W", "S"], "cell": [[3.173337, 0.0, 0.0], [-1.586668, 2.74819, 0.0], [0.0, 0.0, 17.126216]], "positions": [[-0.0, 1.832127, 7.0], [-0.0, 0.0, 8.563108], [-0.0, 1.832127, 10.126216]]}}, "alignment": "type II, with electrons in HgI₂ and holes in WS₂, 1.97 eV apart", "barriers_from_first_into_second_eV": {"electron": 0.079, "hole": -0.594}, "stack": {"principal_strains": [[0.0055, -0.0135], [0.0141, -0.0054]], "spacing_A": 3.54, "rigid_binding_meV_per_A2": 11.44, "rise_of_second_sheet_by_the_dipole_eV": 0.001, "before_relaxing": {"symbols": ["Hg", "I", "I", "Hg", "I", "I", "Hg", "I", "I", "Hg", "I", "I", "Hg", "I", "I", "Hg", "I", "I", "Hg", "I", "I", "S", "W", "S", "S", "W", "S", "S", "W", "S", "S", "W", "S", "S", "W", "S", "S", "W", "S", "S", "W", "S", "S", "W", "S", "S", "W", "S", "S", "W", "S", "S", "W", "S", "S", "W", "S", "S", "W", "S", "S", "W", "S", "S", "W", "S"], "cell": [[9.634413, 0.0, 0.0], [1.770098, 13.694728, 0.0], [0.0, 0.0, 24.257061]], "positions": [[9.522424, 9.781949, 8.796923], [7.584342, 10.760144, 7.0], [8.58138, 7.825559, 10.593845], [7.640337, 5.869169, 8.796923], [5.702255, 6.847364, 7.0], [6.699293, 3.912779, 10.593845], [5.75825, 1.95639, 8.796923], [3.820168, 2.934585, 7.0], [4.817206, 0.0, 10.593845], [5.646261, 11.738338, 8.796923], [3.70818, 12.716533, 7.0], [4.705217, 9.781949, 10.593845], [3.764174, 7.825559, 8.796923], [1.826093, 8.803754, 7.0], [2.82313, 5.869169, 10.593845], [1.882087, 3.912779, 8.796923], [9.578418, 4.890974, 7.0], [0.941043, 1.95639, 10.593845], [0.0, 0.0, 8.796923], [7.696331, 0.978195, 7.0], [10.463467, 11.738338, 10.593845], [8.393465, 4.734909, 17.257061], [10.010158, 5.647891, 15.693953], [8.393465, 4.734909, 14.130845], [6.754857, 1.995963, 17.257061], [8.37155, 2.908946, 15.693953], [6.754857, 1.995963, 14.130845], [6.886347, 12.951746, 17.257061], [6.732942, 0.17, 15.693953], [6.886347, 12.951746, 14.130845], [8.45921, 10.2128, 17.257061], [10.075903, 11.125782, 15.693953], [8.45921, 10.2128, 14.130845], [6.820602, 7.473855, 17.257061], [8.437295, 8.386837, 15.693953], [6.820602, 7.473855, 14.130845], [5.181994, 4.734909, 17.257061], [6.798687, 5.647891, 15.693953], [5.181994, 4.734909, 14.130845], [3.543386, 1.995963, 17.257061], [5.160079, 2.908946, 15.693953], [3.543386, 1.995963, 14.130845], [3.674876, 12.951746, 17.257061], [3.521471, 0.17, 15.693953], [3.674876, 12.951746, 14.130845], [5.247739, 10.2128, 17.257061], [6.864432, 11.125782, 15.693953], [5.247739, 10.2128, 14.130845], [3.609131, 7.473855, 17.257061], [5.225824, 8.386837, 15.693953], [3.609131, 7.473855, 14.130845], [1.970523, 4.734909, 17.257061], [3.587216, 5.647891, 15.693953], [1.970523, 4.734909, 14.130845], [9.966327, 1.995963, 17.257061], [1.948608, 2.908946, 15.693953], [9.966327, 1.995963, 14.130845], [10.097818, 12.951746, 17.257061], [0.31, 0.17, 15.693953], [10.097818, 12.951746, 14.130845], [2.036268, 10.2128, 17.257061], [3.652961, 11.125782, 15.693953], [2.036268, 10.2128, 14.130845], [10.032073, 7.473855, 17.257061], [2.014353, 8.386837, 15.693953], [10.032073, 7.473855, 14.130845]]}, "relaxed": {"symbols": ["Hg", "I", "I", "Hg", "I", "I", "Hg", "I", "I", "Hg", "I", "I", "Hg", "I", "I", "Hg", "I", "I", "Hg", "I", "I", "S", "W", "S", "S", "W", "S", "S", "W", "S", "S", "W", "S", "S", "W", "S", "S", "W", "S", "S", "W", "S", "S", "W", "S", "S", "W", "S", "S", "W", "S", "S", "W", "S", "S", "W", "S", "S", "W", "S", "S", "W", "S", "S", "W", "S"], "cell": [[9.634413, 0.0, 0.0], [1.770098, 13.694728, 0.0], [0.0, 0.0, 24.26192]], "positions": [[9.523164, 9.781596, 8.802195], [7.584178, 10.760109, 7.001074], [8.580379, 7.826473, 10.605398], [7.639671, 5.868486, 8.802203], [5.702675, 6.846975, 7.000489], [6.700333, 3.912102, 10.607001], [5.755755, 1.956196, 8.801102], [3.820491, 2.935068, 7.0], [4.816925, 0.003566, 10.601263], [5.647883, 11.73842, 8.800146], [3.708123, 12.716212, 7.000975], [4.702504, 9.778715, 10.60118], [3.764221, 7.826419, 8.802012], [1.825726, 8.803569, 7.000159], [2.824109, 5.870516, 10.607271], [1.882685, 3.912723, 8.801939], [9.57825, 4.891161, 7.001273], [0.943817, 1.956886, 10.599127], [0.000116, -1.2e-05, 8.799854], [7.696613, 0.978184, 7.001247], [10.463005, 11.735714, 10.604554], [8.394214, 4.737011, 17.260197], [10.007692, 5.645288, 15.702287], [8.395665, 4.737185, 14.141083], [6.755175, 1.998748, 17.260415], [8.36749, 2.907458, 15.702448], [6.754787, 1.99655, 14.140655], [6.887504, 12.955181, 17.26192], [6.730814, 0.168717, 15.704145], [6.889123, 12.950699, 14.152012], [8.461736, 10.213473, 17.259098], [10.074934, 11.122461, 15.700121], [8.460359, 10.214022, 14.139982], [6.822676, 7.475157, 17.260101], [8.435346, 8.382642, 15.699664], [6.820875, 7.474898, 14.14096], [5.182647, 4.735481, 17.260303], [6.796015, 5.644638, 15.700359], [5.180352, 4.736698, 14.14226], [3.545325, 1.997313, 17.260727], [5.157794, 2.906112, 15.700746], [3.545426, 1.997535, 14.139144], [3.67614, 12.953428, 17.260136], [3.518328, 0.167759, 15.701113], [3.676308, 12.95367, 14.137869], [5.247529, 10.213645, 17.261732], [6.862843, 11.122643, 15.705884], [5.251024, 10.21632, 14.152766], [3.6103, 7.475058, 17.259549], [5.224445, 8.383174, 15.702441], [3.610523, 7.476138, 14.142375], [1.9721, 4.734862, 17.26019], [3.584571, 5.644222, 15.700992], [1.970154, 4.732779, 14.144501], [0.332004, 1.997474, 17.261871], [1.94643, 2.904739, 15.702828], [0.330327, 1.997505, 14.153172], [10.099048, 12.953092, 17.26058], [0.30819, 0.166714, 15.703338], [10.098276, 12.95703, 14.147041], [2.037088, 10.214789, 17.260697], [3.649643, 11.123265, 15.701433], [2.038124, 10.212972, 14.140567], [10.033252, 7.476488, 17.261074], [2.01256, 8.384444, 15.702257], [10.036162, 7.475371, 14.144165]]}}, "notes_on_the_results": {"warnings": ["One barrier is too near zero for this method to settle the type of alignment."]}, "run_times": ["r²SCAN+rVV10 relaxation of a free sheet in VASP, on 7×7 k-points (3 atoms): 397 s on 16 vCPUs (AMD EPYC).", "r²SCAN and HSE06 bands of a free sheet in VASP, on 12×12 k-points (3 atoms): 164 s on 16 vCPUs (AMD EPYC).", "r²SCAN bands of a free sheet with spin–orbit coupling in VASP, on 36×36 k-points, 2 runs (3 atoms): 400 to 1,358 s each on 16 vCPUs (AMD EPYC, Intel Xeon).", "r²SCAN+rVV10 relaxation of a free sheet in VASP, on 10×10 k-points (3 atoms): 177 s on 16 vCPUs (AMD EPYC).", "r²SCAN and HSE06 bands of a free sheet in VASP, on 18×18 k-points (3 atoms): 328 s on 16 vCPUs (AMD EPYC).", "r²SCAN+rVV10 search for the stack's spacing in VASP, on 3×2 k-points (66 atoms): 813 s on 60 vCPUs (AMD EPYC).", "r²SCAN+rVV10 relaxation of the stack in VASP, on 3×2 k-points (66 atoms): 1,074 s on 60 vCPUs (AMD EPYC).", "r²SCAN+rVV10 energy and dipole of the stack in VASP, on 3×2 k-points (66 atoms): 1,139 s on 60 vCPUs (AMD EPYC).", "r²SCAN+rVV10 energy and dipole of the stack's lower sheet in VASP, on 3×2 k-points (21 atoms): 321 s on 60 vCPUs (Intel Xeon).", "r²SCAN+rVV10 energy and dipole of the stack's upper sheet in VASP, on 3×2 k-points (45 atoms): 451 s on 60 vCPUs (AMD EPYC)."]}